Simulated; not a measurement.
{"formula": "Ba4Pt2Zn3", "space_group": "C2/m", "property": "magnetic ground state among collinear orders", "method": {"name": "r²SCAN", "program": "dft", "known_error": "On metals with no moment on V to Ni or in an f shell in our tests, it told rightly whether a magnet has a net moment or is an antiferromagnet in 4 of 7, gave moments to 7 of 18 that have no magnetic order, and made weak magnets' moments several times too large. Its competing phases and elements may have used any of our builds. Put on one zero, their energies agreed within 0.13 meV per atom in nine of ten, but about one magnetic run in fifty ended in another state."}, "notes": ["The moments are spins alone, and a site's is that within a sphere whose radius is about 0.4 of its atom's shortest bond.", "A label such as Ba1 counts that element's sites, in the structure's order."], "caution": "Some of these results are doubtful; see the notes after them.", "structure": {"cell": {"a": 17.031, "b": 4.245, "c": 8.01, "beta": 109.88}, "sites": [["Ba", "4i", 0.2336, 0, 0.1926], ["Ba", "4i", 0.426, 0, 0.6234], ["Pt", "4i", 0.4078, 0, 0.0415], ["Zn", "2a", 0, 0, 0], ["Zn", "4i", 0.092, 0, 0.776]], "relaxed_in": "r²SCAN", "starting_structure": "a calculated one from the Alexandria database"}, "values": {"magnetic_order": "antiferromagnetic", "kind_of_order_is_decided_in_this_method": true, "net_moment_μB_per_formula_unit": 0.0, "site_moments_μB": {"Ba1": [0.01, -0.01], "Ba2": [0.01, -0.01], "Pt": [0.02, -0.02], "Zn1": [0.01, -0.01], "Zn2": [0.01, -0.01]}, "list_of_orders": [{"order": "the ground state's order (spins opposed in all of the Pt–Pt pairs at 5.60 Å)", "energy_meV_per_magnetic_atom": -11.3}, {"order": "spins opposed in all of the Ba2–Zn1 pairs at 3.54 Å, all of the Ba2–Ba2 pairs at 3.66 Å and none at 5.66 Å", "energy_meV_per_magnetic_atom": -8.8}, {"order": "spins opposed in all of the Ba2–Ba2 pairs at 3.66 Å and all at 5.66 Å", "energy_meV_per_magnetic_atom": -8.6}, {"order": "parallel spins", "energy_meV_per_magnetic_atom": 0}]}, "ground_state": {"method": "r²SCAN", "program": "dft", "energy_above_hull_meV_per_atom": 80}, "notes_on_the_results": {"notes": ["By their coarse meshes of k-points, the list's energies can be several meV off.", "Spins are parallel out to 5.45 Å, and opposed in all of the Pt–Pt pairs at 5.61 Å and in none of the Pt–Zn1 pairs at 6.59 Å. Each spin is spread over several atoms or lies between them. The spin density's absolute value adds up to 1.03 μB per formula unit, and the moments within atomic spheres, without their signs, to 0.10. The state that counts as parallel spins has a net moment of 0.71 μB per formula unit, though part of that state's own spin density is opposed, so that its absolute value adds up to 0.98. DFT often gives a metal weak moments that the real one lacks, so this one's may not be real.", "This is the lowest state found from 15 collinear starts. The list's distances and energies, per magnetic atom, are from rougher runs with fewer k-points, on the structure relaxed from parallel spins. With the two compared states relaxed and with the full k-points, this state lies 9.9 meV per magnetic atom below parallel spins. Most of the moment lies outside the spheres of the atoms that count as magnetic, so these energies aren't couplings between those atoms' spins. The list leaves out the starts that lost their opposed spins, or that were compared only on other k-points, and some higher states. The atoms that count as magnetic here are all of the Pt and 1/3 of the Zn.", "Its bands and formation energy have no values with spin–orbit coupling, since the run with it ended with other moments than the run without, which may or may not be the coupling's doing."]}}